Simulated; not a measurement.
{"material": "amorphous SiO₂/largely crystalline HfO₂ with an oxide layer of 75% Nb and 25% Ta", "family": "dipole layers between amorphous silica and largely crystalline hafnia", "design": {"dopant": "Ta", "codopant": "Nb", "share": 75}, "added_cations_1e14_per_cm2": {"Nb": 5.44, "Ta": 1.81}, "method": "Learned potentials made this structure. NEP89 quenched the two films, and PET-MAD relaxed them, and then, with every mass set to 25 u, melted the middle of the stack at 5000 K, held it at 3200 K for 4.5 ps, cooled it to 1400 K in 9 ps and then to 100 K, and relaxed it. r²SCAN at 500 eV (PAW, Γ point, dipole correction) then relaxed it for up to 12 steps, towards 0.12 eV/Å. Atoms tagged 0 stayed where the potentials put them, and those tagged 2 moved as one body. The undoped stacks' and crystalline oxides' values were calculated beforehand in the DFT code, with the same PAW files. A threshold shift is the vacuum step of a blank, which is the same stack with a layer of HfO₂, less this stack's.", "check_against_measurements": "This method missed its check: for six elements, differences between mean shifts were 0.32 V off, where 0.25 was allowed and predicting no change gives 0.44. That supports a large change's direction, and not its size. The other quantities are unchecked. No measured shift was compared for Nb.", "limits": "There is no silicon channel, gate metal or fixed charge, and the layer was put at the interface by hand. The potentials have no explicit long-range electrostatics. PET-MAD's energies favour large dipoles more than r²SCAN's do, so it probably exaggerates differences between layers. The slab's free faces can set its gap. The melt's height is fixed by an assumed volume for each oxide, which the added thickness mostly repeats.", "note": "This is one small glass. Its step scatters from glass to glass by 0.6 to 1.2 V, depending on the layer, so only the mean of many is a prediction. A state's shares are as the DFT code divides it among the atoms, and another division would give other shares.", "zero_of_the_shifts": "The blank only adds HfO₂ to HfO₂, which should shift nothing, yet its vacuum step lies 0.26 ± 0.05 V from that of the stack with no layer, for an unknown cause. So the zero of these shifts is unsure by about that much, and those from the blank were mostly more negative than the measured ones.", "threshold_shift_of_all_cells_V": {"mean": -0.292, "standard_error": 0.065, "cells": 128, "mean_from_the_stack_with_no_layer": -0.027}, "r2SCAN": {"vacuum_step_hafnia_less_silica_eV": -1.072, "slab_gap_eV": 2.941, "highest_filled_state_shares": {"Si": 0.0, "O": 0.95, "Hf": 0.05, "Nb": 0.0, "Ta": 0.0}, "lowest_empty_state_shares": {"Si": 0.0, "O": 0.31, "Hf": 0.03, "Nb": 0.65, "Ta": 0.01}, "threshold_shift_V": -0.78, "largest_force_left_eV_per_angstrom": 0.089, "dopants": {"Nb": {"effective_coordination_number": 4.46, "oxygen_bond_angstrom": 1.903, "share_of_its_oxygens_on_Si": 0.19, "share_of_its_oxygens_on_Hf": 0.56}, "Ta": {"effective_coordination_number": 4.68, "oxygen_bond_angstrom": 1.928, "share_of_its_oxygens_on_Si": 0.2, "share_of_its_oxygens_on_Hf": 0.3}}, "Si_O_Si_bridges": 43, "oxygens_on_one_Si": 10, "O_O_bonds": 0}, "structure_from_the_learned_potentials": {"cell_angstrom": [10.5, 10.5, 30.0], "elements": "Si Si Si O O O O O Si O O O O O O O O O Si O Si O O O Si O O O O O Si O Si O O Si Si O Si Si Si O O O Si O O O Si O O Si O Si Si O O O O O O O O Si O O O Si Si O Si Si Hf O O Hf Hf O Hf O O O O O O Hf O Hf O Hf Hf O O Hf Hf O O O O Hf O O Hf O O O O Hf Hf Hf O Hf O O O O O Hf O O O O O Hf O Hf Hf O Hf O O O Hf O Hf O O O O O Hf O O O O O O O O Nb O Nb O O O Nb O Ta O O Nb Nb O O O O O Ta O O Nb O", "tags": "1010001100100101101101001010101101011000111101100110110100011001010110001221222122211212222212121222111211211122111121211121212211112222212111211111111111111111111111111111", "positions_angstrom": [[4.512, 8.268, 11.539], [5.356, 6.507, 6.016], [5.508, 1.674, 9.336], [4.18, 5.397, 5.855], [1.628, 4.806, 5.784], [1.114, 8.47, 7.95], [4.765, 2.702, 10.274], [5.846, 1.208, 12.887], [8.049, 5.33, 6.228], [6.78, 2.412, 8.681], [7.971, 7.511, 14.809], [6.089, 2.103, 6.164], [2.906, 4.525, 8.08], [9.792, 2.735, 15.411], [0.042, 10.028, 6.152], [7.054, 3.144, 14.415], [4.274, 7.099, 12.649], [6.75, 5.894, 5.423], [2.768, 5.646, 9.268], [5.578, 9.234, 12.24], [1.043, 8.726, 6.358], [5.218, 7.891, 10.092], [2.514, 9.02, 5.799], [9.442, 9.755, 8.484], [0.963, 1.847, 9.525], [4.476, 9.098, 7.702], [3.115, 9.039, 11.245], [7.927, 3.803, 6.737], [1.571, 0.17, 12.67], [8.487, 1.21, 6.933], [9.514, 3.728, 10.824], [2.053, 3.023, 9.841], [0.017, 8.71, 9.108], [8.382, 3.426, 11.933], [3.513, 2.834, 6.143], [3.4, 3.388, 10.698], [8.685, 0.063, 13.333], [0.571, 7.324, 5.698], [4.574, 1.642, 6.516], [4.758, 7.742, 8.536], [3.314, 3.348, 13.821], [1.856, 0.627, 10.099], [5.94, 0.418, 10.247], [0.425, 7.245, 14.821], [0.358, 5.767, 6.137], [10.077, 2.324, 10.238], [0.594, 9.067, 10.579], [5.62, 6.753, 7.599], [9.351, 6.058, 8.663], [1.388, 6.026, 10.06], [0.265, 4.319, 11.695], [4.083, 9.208, 6.122], [3.642, 4.979, 10.47], [0.884, 5.807, 11.588], [9.804, 0.37, 7.356], [9.583, 7.43, 9.413], [4.896, 7.964, 5.397], [0.142, 5.61, 7.758], [4.504, 1.344, 8.12], [9.064, 4.826, 9.705], [2.014, 5.898, 12.711], [0.369, 1.413, 8.06], [4.37, 0.25, 5.698], [3.282, 6.27, 13.638], [9.456, 5.36, 5.402], [2.831, 6.887, 15.047], [3.315, 7.041, 8.703], [1.788, 9.968, 11.223], [6.288, 0.106, 11.798], [8.207, 6.273, 7.549], [3.06, 4.377, 6.456], [7.349, 2.369, 7.145], [6.508, 7.658, 19.358], [9.854, 5.298, 24.547], [6.358, 8.105, 24.602], [8.086, 0.024, 20.482], [1.108, 9.256, 24.171], [9.856, 0.048, 24.548], [8.105, 4.005, 24.176], [8.238, 8.591, 20.084], [1.106, 7.786, 22.78], [1.104, 5.262, 22.588], [2.855, 5.298, 24.542], [0.176, 9.351, 19.178], [7.777, 0.274, 14.656], [2.856, 1.422, 23.072], [8.089, 6.218, 18.944], [8.108, 9.255, 24.175], [6.353, 2.855, 24.603], [6.355, 1.419, 23.077], [1.106, 4.006, 24.17], [8.104, 2.534, 22.789], [6.268, 3.878, 20.279], [2.857, 6.672, 23.072], [8.186, 4.743, 20.394], [4.614, 0.011, 22.59], [2.897, 9.431, 20.357], [2.857, 8.108, 24.598], [4.611, 5.262, 22.591], [4.606, 4.006, 24.173], [0.896, 3.42, 18.518], [8.361, 3.365, 18.715], [7.414, 10.296, 16.704], [8.107, 7.785, 22.786], [5.903, 6.262, 16.143], [8.35, 4.954, 16.494], [8.105, 5.259, 22.592], [1.282, 0.03, 20.48], [9.806, 7.507, 19.178], [0.909, 1.353, 14.126], [4.609, 7.786, 22.784], [9.854, 1.42, 23.075], [1.644, 0.861, 18.511], [9.835, 0.886, 20.902], [4.217, 2.329, 14.702], [5.729, 3.884, 17.643], [8.105, 0.01, 22.593], [6.527, 2.389, 18.735], [6.355, 5.296, 24.549], [7.053, 8.354, 17.451], [0.549, 5.03, 16.332], [9.994, 6.541, 20.932], [1.104, 0.011, 22.588], [9.808, 3.722, 17.168], [9.859, 8.108, 24.598], [4.426, 0.196, 20.461], [4.61, 9.256, 24.173], [1.104, 2.535, 22.781], [1.126, 5.075, 20.348], [9.078, 5.294, 13.867], [6.427, 1.205, 20.888], [6.294, 6.46, 20.995], [6.357, 6.67, 23.076], [4.607, 2.536, 22.783], [9.855, 6.671, 23.074], [6.356, 0.046, 24.551], [2.857, 0.048, 24.541], [7.609, 0.566, 18.611], [2.854, 2.858, 24.596], [2.874, 6.232, 20.984], [4.606, 5.224, 20.521], [2.722, 1.43, 20.945], [9.856, 2.858, 24.6], [5.697, 9.316, 19.885], [0.845, 6.267, 18.739], [9.571, 1.462, 13.261], [9.608, 7.344, 17.108], [6.74, 1.746, 16.652], [4.497, 1.602, 18.925], [5.867, 1.444, 14.812], [9.969, 4.024, 20.72], [0.729, 10.094, 17.28], [9.463, 10.218, 16.777], [9.616, 9.258, 13.504], [5.077, 6.224, 18.755], [7.899, 6.734, 16.492], [3.059, 3.977, 19.883], [8.724, 3.479, 13.852], [3.299, 3.388, 17.069], [7.887, 10.417, 11.944], [9.584, 7.304, 13.706], [2.692, 2.636, 18.548], [10.224, 6.867, 11.974], [1.785, 3.07, 14.245], [1.592, 8.505, 17.052], [3.281, 3.021, 12.248], [1.426, 0.5, 15.787], [1.472, 6.617, 16.518], [3.937, 4.824, 14.113], [2.973, 5.934, 17.379], [4.709, 5.242, 17.05], [5.549, 10.337, 15.622]]}, "structure_after_r2SCAN": {"cell_angstrom": [10.5, 10.5, 30.0], "elements": "Si Si Si O O O O O Si O O O O O O O O O Si O Si O O O Si O O O O O Si O Si O O Si Si O Si Si Si O O O Si O O O Si O O Si O Si Si O O O O O O O O Si O O O Si Si O Si Si Hf O O Hf Hf O Hf O O O O O O Hf O Hf O Hf Hf O O Hf Hf O O O O Hf O O Hf O O O O Hf Hf Hf O Hf O O O O O Hf O O O O O Hf O Hf Hf O Hf O O O Hf O Hf O O O O O Hf O O O O O O O O Nb O Nb O O O Nb O Ta O O Nb Nb O O O O O Ta O O Nb O", "tags": "1010001100100101101101001010101101011000111101100110110100011001010110001221222122211212222212121222111211211122111121211121212211112222212111211111111111111111111111111111", "positions_angstrom": [[4.536, 8.257, 11.544], [5.356, 6.507, 6.016], [5.495, 1.681, 9.332], [4.18, 5.397, 5.855], [1.628, 4.806, 5.784], [1.114, 8.47, 7.95], [4.769, 2.694, 10.307], [5.572, 1.189, 12.776], [8.049, 5.33, 6.228], [6.78, 2.412, 8.681], [7.819, 7.579, 14.668], [6.089, 2.103, 6.164], [2.906, 4.525, 8.08], [9.564, 2.856, 15.369], [0.042, 10.028, 6.152], [6.866, 3.21, 14.224], [4.221, 7.13, 12.684], [6.75, 5.894, 5.423], [2.776, 5.648, 9.261], [5.675, 9.172, 12.212], [1.043, 8.726, 6.358], [5.218, 7.852, 10.094], [2.514, 9.02, 5.799], [9.442, 9.755, 8.484], [0.994, 1.863, 9.51], [4.476, 9.098, 7.702], [3.172, 9.084, 11.238], [7.927, 3.803, 6.737], [1.579, 0.23, 12.574], [8.487, 1.21, 6.933], [9.499, 3.718, 10.806], [2.076, 3.033, 9.903], [0.017, 8.71, 9.108], [8.324, 3.403, 11.855], [3.513, 2.834, 6.143], [3.438, 3.447, 10.722], [8.588, 0.177, 13.264], [0.571, 7.324, 5.698], [4.574, 1.642, 6.516], [4.758, 7.742, 8.536], [3.177, 3.504, 13.869], [1.9, 0.618, 10.009], [5.844, 0.368, 10.189], [0.241, 7.321, 14.724], [0.358, 5.767, 6.137], [10.112, 2.329, 10.234], [0.632, 9.069, 10.561], [5.62, 6.753, 7.599], [9.351, 6.058, 8.663], [1.4, 5.993, 10.07], [0.217, 4.328, 11.711], [4.083, 9.208, 6.122], [3.706, 5.018, 10.428], [0.86, 5.806, 11.589], [9.804, 0.37, 7.356], [9.582, 7.431, 9.407], [4.896, 7.964, 5.397], [0.142, 5.61, 7.758], [4.504, 1.344, 8.12], [9.062, 4.82, 9.687], [1.986, 5.901, 12.72], [0.369, 1.413, 8.06], [4.37, 0.25, 5.698], [3.168, 6.405, 13.692], [9.456, 5.36, 5.402], [2.664, 7.101, 15.031], [3.315, 7.041, 8.703], [1.833, 9.986, 11.158], [6.2, 0.124, 11.748], [8.207, 6.273, 7.549], [3.06, 4.377, 6.456], [7.349, 2.369, 7.145], [6.212, 7.822, 19.155], [9.558, 5.467, 24.372], [6.061, 8.274, 24.427], [7.794, 0.178, 20.325], [0.811, 9.425, 23.996], [9.56, 0.217, 24.373], [7.809, 4.174, 24.001], [7.947, 8.754, 19.912], [0.81, 7.955, 22.606], [0.808, 5.43, 22.414], [2.558, 5.467, 24.367], [-0.1, 9.512, 19.035], [7.618, 0.403, 14.534], [2.56, 1.591, 22.897], [7.81, 6.396, 18.727], [7.812, 9.424, 24.0], [6.057, 3.024, 24.428], [6.059, 1.588, 22.903], [0.809, 4.175, 23.996], [7.807, 2.703, 22.614], [5.965, 4.067, 20.08], [2.56, 6.841, 22.898], [7.889, 4.95, 20.24], [4.318, 0.18, 22.415], [2.596, 9.611, 20.198], [2.561, 8.277, 24.423], [4.315, 5.431, 22.416], [4.31, 4.174, 23.998], [0.623, 3.638, 18.5], [8.063, 3.559, 18.573], [7.219, 10.449, 16.594], [7.81, 7.954, 22.612], [5.698, 6.456, 16.004], [8.135, 5.076, 16.322], [7.809, 5.428, 22.417], [0.98, 0.213, 20.324], [9.514, 7.682, 19.022], [0.886, 1.424, 13.983], [4.312, 7.955, 22.609], [9.557, 1.588, 22.9], [1.312, 1.055, 18.352], [9.535, 1.058, 20.744], [4.024, 2.407, 14.697], [5.379, 4.036, 17.429], [7.809, 0.178, 22.418], [6.248, 2.58, 18.57], [6.059, 5.465, 24.375], [6.871, 8.522, 17.293], [0.3, 5.149, 16.245], [9.677, 6.693, 20.749], [0.808, 0.18, 22.414], [9.564, 3.848, 17.096], [9.563, 8.276, 24.424], [4.142, 0.348, 20.294], [4.313, 9.425, 23.998], [0.807, 2.704, 22.606], [0.84, 5.195, 20.176], [8.903, 5.383, 13.712], [6.136, 1.374, 20.717], [6.025, 6.642, 20.809], [6.061, 6.838, 22.901], [4.31, 2.705, 22.608], [9.559, 6.84, 22.899], [6.06, 0.215, 24.376], [2.561, 0.217, 24.366], [7.372, 0.762, 18.468], [2.558, 3.027, 24.422], [2.576, 6.402, 20.802], [4.308, 5.428, 20.325], [2.429, 1.609, 20.76], [9.56, 3.026, 24.425], [5.41, 9.486, 19.676], [0.587, 6.452, 18.594], [9.537, 1.529, 13.235], [9.423, 7.486, 16.952], [6.52, 1.904, 16.498], [4.217, 1.744, 18.754], [5.679, 1.526, 14.685], [9.642, 4.202, 20.599], [0.511, 10.216, 17.145], [9.259, 10.339, 16.615], [9.453, 9.327, 13.371], [4.805, 6.397, 18.548], [7.674, 6.848, 16.361], [2.821, 4.131, 19.752], [8.572, 3.562, 13.784], [2.928, 3.45, 16.914], [7.805, 10.655, 11.864], [9.431, 7.375, 13.57], [2.433, 2.768, 18.441], [10.216, 6.894, 11.911], [1.623, 3.207, 14.146], [1.412, 8.64, 16.997], [3.33, 3.249, 12.299], [1.287, 0.572, 15.655], [1.183, 6.75, 16.481], [3.774, 4.965, 14.34], [2.69, 5.972, 17.285], [4.422, 5.414, 16.787], [5.387, 10.421, 15.501]]}, "run_times": ["melt and quench of 2 cells with the learned potential PET-MAD, 64 runs (172 atoms): 2,526 to 6,703 s each on 4 vCPUs (AMD EPYC, Intel Xeon).", "r²SCAN relaxation, 128 runs (172 atoms): 105 to 1,336 s each on 16 vCPUs (AMD EPYC, Intel Xeon).", "HSE06 single point, 4 runs (172 atoms): 536 to 884 s each on 16 vCPUs (AMD EPYC)."]}